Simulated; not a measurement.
{"formula": "Sc2NiIr", "space_group": "Fm-3m", "property": "Mössbauer parameters", "of": {"nucleus": "193Ir"}, "method": {"name": "r²SCAN", "program": "dft", "known_error": "In our tests its isomer shifts missed 7 measured ones by 0.12 mm/s on average, of a range of 2.5, but none was in an alloy."}, "notes": ["The parameters are for atoms at rest. They are calculated with harder PAW data than usual. Velocities are for the γ ray of 73 keV.", "The isomer shift is against Ir metal, from the density at the nucleus by a straight line that is fitted to the measured shifts of 7 sites. So few sites make the known error itself unsure, and five of them are complex ions, which we calculated in salts of our own choice.", "The values leave out spin–orbit coupling."], "structure": {"cell": {"a": 6.371}, "sites": [["Sc", "8c", 0.25, 0.25, 0.25], ["Ni", "4a", 0, 0, 0], ["Ir", "4b", 0.5, 0.5, 0.5]], "relaxed_in": "r²SCAN", "starting_structure": "a calculated one from the Materials Project"}, "values": {"sites": {"Ir": {"isomer_shift_mm_per_s": 2.27, "quadrupole_splitting_mm_per_s": 0}}}, "ground_state": {"method": "r²SCAN", "program": "dft", "energy_above_hull_meV_per_atom": 0, "magnetic_order": "none"}, "notes_on_the_results": {"notes": ["By Löwdin's projections, Ir's d orbitals hold 8.16 electrons. These counts move charge from anions to cations, so they compare only between sites with like neighbours, and to about 0.03 electron."]}, "run_times": {"this_property": ["r²SCAN single point with electric field gradients, 2 runs (4 atoms, 800 eV cutoff): 26 s (18×18×18 k-mesh) and 63 s (25×25×25 k-mesh) on 4 vCPUs (AMD EPYC).", "r²SCAN single point (4 atoms, 15×15×15 k-mesh): 10 s on 4 vCPUs (AMD EPYC).", "Together these used 6.6 vCPU-minutes."]}}